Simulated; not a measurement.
{"material": "amorphous SiO₂/largely crystalline HfO₂ with an oxide layer of 75% Li and 25% Sr", "family": "dipole layers between amorphous silica and largely crystalline hafnia", "design": {"dopant": "Sr", "codopant": "Li", "share": 75}, "added_cations_1e14_per_cm2": {"Li": 5.44, "Sr": 1.81}, "method": "Learned potentials made this structure. NEP89 quenched the two films, and PET-MAD relaxed them, and then, with every mass set to 25 u, melted the middle of the stack at 5000 K, held it at 3200 K for 4.5 ps, cooled it to 1400 K in 9 ps and then to 100 K, and relaxed it. r²SCAN at 500 eV (PAW, Γ point, dipole correction) then relaxed it for up to 12 steps, towards 0.12 eV/Å. Atoms tagged 0 stayed where the potentials put them, and those tagged 2 moved as one body. The undoped stacks' and crystalline oxides' values were calculated beforehand in the DFT code, with the same PAW files. A threshold shift is the vacuum step of a blank, which is the same stack with a layer of HfO₂, less this stack's.", "check_against_measurements": "This method missed its check: for six elements, differences between mean shifts were 0.32 V off, where 0.25 was allowed and predicting no change gives 0.44. That supports a large change's direction, and not its size. The other quantities are unchecked. No measured shift was compared for Li. Measured with Sr alone, in other stacks: the most negative of five caps of unknown dose (Kirsch et al., Applied Physics Letters, 2008), whose shifts were 0.25 to 0.6 V in size (Sivasubramani et al., VLSI Symposium 2007).", "limits": "There is no silicon channel, gate metal or fixed charge, and the layer was put at the interface by hand. The potentials have no explicit long-range electrostatics. PET-MAD's energies favour large dipoles more than r²SCAN's do, so it probably exaggerates differences between layers. The slab's free faces can set its gap. The melt's height is fixed by an assumed volume for each oxide, which the added thickness mostly repeats.", "note": "This is one small glass. Its step scatters from glass to glass by 0.6 to 1.2 V, depending on the layer, so only the mean of many is a prediction. A state's shares are as the DFT code divides it among the atoms, and another division would give other shares.", "zero_of_the_shifts": "The blank only adds HfO₂ to HfO₂, which should shift nothing, yet its vacuum step lies 0.26 ± 0.05 V from that of the stack with no layer, for an unknown cause. So the zero of these shifts is unsure by about that much, and those from the blank were mostly more negative than the measured ones.", "threshold_shift_of_all_cells_V": {"mean": -1.035, "standard_error": 0.076, "cells": 128, "mean_from_the_stack_with_no_layer": -0.77}, "r2SCAN": {"vacuum_step_hafnia_less_silica_eV": -1.595, "slab_gap_eV": 3.908, "highest_filled_state_shares": {"O": 0.95, "Si": 0.05, "Hf": 0.0, "Li": 0.0, "Sr": 0.01}, "lowest_empty_state_shares": {"O": 0.4, "Si": 0.0, "Hf": 0.6, "Li": 0.0, "Sr": 0.0}, "threshold_shift_V": 0.23, "largest_force_left_eV_per_angstrom": 0.081, "dopants": {"Li": {"effective_coordination_number": 3.19, "oxygen_bond_angstrom": 1.953, "share_of_its_oxygens_on_Si": 0.56, "share_of_its_oxygens_on_Hf": 0.56}, "Sr": {"effective_coordination_number": 4.59, "oxygen_bond_angstrom": 2.542, "share_of_its_oxygens_on_Si": 0.8, "share_of_its_oxygens_on_Hf": 0.3}}, "Si_O_Si_bridges": 43, "oxygens_on_one_Si": 11, "O_O_bonds": 0}, "structure_from_the_learned_potentials": {"cell_angstrom": [10.5, 10.5, 28.0], "elements": "O O O O O Si Si O Si Si Si Si O O O O O O Si O O O Si O Si Si O Si Si O O O O O O Si O O O O Si O O O O Si Si Si O O O Si Si Si O O O O O O O Si O O O Si O O Si Si O O Hf O O O Hf Hf O O O O Hf O O Hf O O Hf O Hf O O O Hf O O O O O Hf Hf O O O O O O O Hf O O O O O O O Hf Hf Hf Hf O O O O O Hf O O Hf Hf O O Hf Hf O O Hf Hf O Hf Hf O O Li O Li O Sr Li Li Li O Li O Sr O", "tags": "0001110111010010110000111011001110100011000101001010110000100111100011111221121121211121112222111222211222222112111211222111222222121121121112211111111111111", "positions_angstrom": [[0.65, 7.372, 8.712], [7.923, 1.244, 8.94], [8.606, 9.774, 5.927], [2.455, 2.39, 13.02], [4.42, 2.997, 14.458], [7.455, 7.112, 10.104], [7.054, 9.508, 6.37], [6.353, 8.089, 10.604], [8.153, 2.816, 9.286], [4.969, 6.744, 14.735], [3.577, 5.791, 7.302], [2.928, 6.574, 12.768], [9.646, 9.429, 8.235], [1.666, 3.479, 5.375], [8.988, 7.74, 10.29], [0.365, 2.667, 7.474], [0.4, 3.731, 12.239], [2.874, 6.54, 11.152], [6.63, 6.561, 7.105], [2.725, 1.775, 6.997], [2.504, 6.864, 6.703], [7.392, 6.573, 8.55], [3.85, 1.702, 13.553], [0.453, 1.22, 11.312], [5.848, 3.761, 14.231], [6.426, 0.661, 8.678], [5.671, 0.582, 10.065], [9.999, 2.495, 11.635], [10.016, 9.482, 6.667], [9.395, 3.806, 5.603], [9.458, 3.027, 10.192], [7.475, 5.73, 11.031], [4.464, 7.012, 13.163], [0.58, 0.2, 6.484], [3.48, 0.461, 14.452], [1.262, 1.297, 7.487], [8.175, 3.65, 7.916], [7.003, 2.709, 5.676], [6.886, 3.261, 10.263], [6.083, 7.755, 15.22], [0.353, 3.848, 6.327], [1.536, 0.612, 8.915], [5.041, 6.431, 7.394], [4.97, 5.033, 10.492], [3.737, 4.37, 6.557], [1.784, 7.631, 15.219], [5.783, 1.675, 5.986], [3.136, 2.977, 5.992], [4.917, 1.449, 12.403], [4.432, 2.27, 5.258], [2.838, 10.447, 11.088], [7.929, 3.869, 6.329], [3.384, 5.252, 10.258], [1.401, 0.165, 10.492], [6.676, 9.743, 7.943], [6.801, 7.912, 6.2], [5.627, 1.62, 7.62], [6.175, 0.134, 5.544], [1.899, 7.588, 13.51], [0.434, 5.36, 6.944], [0.163, 8.031, 6.25], [10.163, 8.446, 9.428], [0.467, 9.286, 10.57], [8.816, 2.161, 12.669], [2.332, 8.95, 15.996], [0.928, 6.899, 7.156], [2.892, 5.455, 8.734], [7.207, 5.324, 6.218], [6.392, 4.554, 11.139], [1.999, 3.751, 12.345], [2.665, 3.921, 10.864], [2.54, 5.036, 13.259], [8.584, 1.186, 14.476], [1.518, 0.164, 20.728], [10.262, 8.269, 22.739], [6.795, 6.542, 19.087], [6.733, 7.83, 17.303], [3.265, 1.581, 21.212], [10.304, 0.368, 14.519], [10.214, 1.246, 19.074], [6.766, 0.211, 22.683], [2.063, 4.082, 16.771], [10.263, 6.829, 21.215], [5.006, 9.045, 17.123], [4.951, 3.726, 17.112], [8.623, 5.232, 18.676], [5.014, 7.944, 20.925], [3.114, 9.33, 18.741], [1.481, 0.112, 18.64], [4.951, 1.197, 17.047], [5.014, 9.417, 22.314], [8.525, 5.415, 20.729], [3.264, 0.212, 22.685], [8.511, 7.941, 20.927], [3.262, 2.62, 17.487], [3.318, 1.333, 19.12], [7.69, 10.237, 13.708], [6.76, 8.27, 22.741], [5.014, 2.695, 20.922], [6.766, 5.46, 22.684], [5.015, 4.167, 22.312], [1.546, 5.171, 18.452], [10.451, 9.343, 18.292], [10.267, 5.46, 22.689], [3.265, 5.462, 22.687], [3.265, 8.271, 22.739], [8.526, 0.164, 20.729], [1.517, 5.414, 20.73], [10.267, 0.209, 22.687], [10.012, 7.715, 17.163], [10.257, 4.132, 18.346], [8.515, 2.692, 20.927], [1.508, 6.794, 17.019], [1.688, 1.309, 17.071], [3.24, 4.013, 18.989], [1.514, 7.942, 20.928], [8.426, 6.423, 17.047], [3.402, 7.787, 17.464], [3.263, 6.832, 21.214], [6.762, 6.831, 21.215], [1.515, 9.417, 22.314], [5.046, 6.512, 17.284], [7.027, 4.003, 18.423], [6.238, 3.996, 12.663], [5.019, 0.168, 20.728], [10.266, 3.02, 22.736], [8.515, 9.416, 22.314], [6.763, 3.021, 22.738], [1.517, 2.692, 20.925], [1.517, 4.166, 22.314], [8.542, 0.004, 18.429], [3.267, 3.02, 22.738], [6.818, 9.32, 18.793], [5.084, 5.095, 18.649], [6.764, 1.582, 21.213], [10.255, 6.629, 19.007], [3.374, 6.736, 15.396], [8.518, 4.166, 22.313], [5.028, 10.41, 18.654], [6.752, 1.33, 18.982], [6.595, 2.445, 17.19], [10.266, 1.579, 21.212], [5.016, 5.417, 20.728], [3.223, 6.535, 19.066], [3.11, 4.612, 15.238], [0.128, 7.705, 15.205], [1.665, 0.298, 15.215], [8.302, 1.305, 16.798], [9.708, 8.962, 13.146], [6.516, 1.663, 11.51], [4.055, 1.337, 10.63], [4.532, 10.211, 15.687], [6.966, 2.925, 15.095], [0.048, 2.436, 17.581], [5.504, 5.226, 14.819], [5.009, 9.461, 11.883], [8.414, 8.998, 16.916]]}, "structure_after_r2SCAN": {"cell_angstrom": [10.5, 10.5, 28.0], "elements": "O O O O O Si Si O Si Si Si Si O O O O O O Si O O O Si O Si Si O Si Si O O O O O O Si O O O O Si O O O O Si Si Si O O O Si Si Si O O O O O O O Si O O O Si O O Si Si O O Hf O O O Hf Hf O O O O Hf O O Hf O O Hf O Hf O O O Hf O O O O O Hf Hf O O O O O O O Hf O O O O O O O Hf Hf Hf Hf O O O O O Hf O O Hf Hf O O Hf Hf O O Hf Hf O Hf Hf O O Li O Li O Sr Li Li Li O Li O Sr O", "tags": "0001110111010010110000111011001110100011000101001010110000100111100011111221121121211121112222111222211222222112111211222111222222121121121112211111111111111", "positions_angstrom": [[0.65, 7.372, 8.712], [7.923, 1.244, 8.94], [8.606, 9.774, 5.927], [2.362, 2.433, 13.004], [4.345, 3.007, 14.392], [7.472, 7.105, 10.101], [7.054, 9.508, 6.37], [6.413, 8.102, 10.647], [8.139, 2.816, 9.269], [4.958, 6.74, 14.601], [3.577, 5.791, 7.302], [2.901, 6.611, 12.676], [9.646, 9.429, 8.235], [1.666, 3.479, 5.375], [9.012, 7.721, 10.292], [0.365, 2.667, 7.474], [0.334, 3.776, 12.207], [2.828, 6.561, 11.072], [6.63, 6.561, 7.105], [2.725, 1.775, 6.997], [2.504, 6.864, 6.703], [7.392, 6.573, 8.55], [3.767, 1.726, 13.464], [0.435, 1.264, 11.272], [5.785, 3.746, 14.13], [6.426, 0.661, 8.678], [5.67, 0.575, 10.061], [9.967, 2.525, 11.584], [10.016, 9.482, 6.667], [9.395, 3.806, 5.603], [9.449, 3.072, 10.147], [7.478, 5.711, 11.006], [4.454, 7.002, 13.034], [0.58, 0.2, 6.484], [3.403, 0.459, 14.328], [1.262, 1.297, 7.487], [8.175, 3.65, 7.916], [7.003, 2.709, 5.676], [6.851, 3.265, 10.202], [6.1, 7.742, 15.044], [0.353, 3.848, 6.327], [1.536, 0.612, 8.915], [5.041, 6.431, 7.394], [4.956, 5.062, 10.443], [3.737, 4.37, 6.557], [1.721, 7.639, 15.076], [5.783, 1.675, 5.986], [3.136, 2.977, 5.992], [4.85, 1.522, 12.325], [4.432, 2.27, 5.258], [2.818, 10.466, 11.108], [7.929, 3.869, 6.329], [3.368, 5.255, 10.242], [1.39, 0.185, 10.495], [6.676, 9.743, 7.943], [6.801, 7.912, 6.2], [5.627, 1.62, 7.62], [6.175, 0.134, 5.544], [1.89, 7.653, 13.387], [0.434, 5.36, 6.944], [0.163, 8.031, 6.25], [10.171, 8.449, 9.421], [0.449, 9.308, 10.566], [8.752, 2.178, 12.572], [2.234, 8.958, 15.885], [0.928, 6.899, 7.156], [2.892, 5.455, 8.734], [7.207, 5.324, 6.218], [6.368, 4.558, 11.074], [1.932, 3.79, 12.305], [2.637, 3.932, 10.846], [2.481, 5.088, 13.194], [8.475, 1.13, 14.315], [1.488, 0.106, 20.504], [10.232, 8.211, 22.514], [6.764, 6.497, 18.872], [6.711, 7.796, 17.108], [3.235, 1.523, 20.987], [10.175, 0.284, 14.349], [10.186, 1.202, 18.85], [6.736, 0.153, 22.459], [2.05, 4.066, 16.542], [10.233, 6.771, 20.99], [4.962, 8.996, 16.929], [4.937, 3.679, 16.939], [8.6, 5.186, 18.451], [4.984, 7.886, 20.7], [3.086, 9.289, 18.564], [1.45, 0.068, 18.404], [4.93, 1.149, 16.836], [4.984, 9.359, 22.089], [8.495, 5.358, 20.504], [3.234, 0.154, 22.46], [8.481, 7.884, 20.702], [3.232, 2.579, 17.253], [3.283, 1.293, 18.889], [7.547, 10.232, 13.476], [6.73, 8.212, 22.517], [4.984, 2.637, 20.697], [6.736, 5.402, 22.459], [4.984, 4.109, 22.088], [1.512, 5.112, 18.219], [10.416, 9.296, 18.102], [10.237, 5.402, 22.464], [3.234, 5.404, 22.462], [3.235, 8.214, 22.515], [8.495, 0.106, 20.504], [1.487, 5.356, 20.505], [10.236, 0.152, 22.462], [9.969, 7.677, 16.961], [10.224, 4.084, 18.097], [8.485, 2.635, 20.702], [1.468, 6.75, 16.789], [1.643, 1.286, 16.846], [3.187, 3.956, 18.766], [1.484, 7.884, 20.704], [8.393, 6.386, 16.835], [3.366, 7.755, 17.286], [3.233, 6.774, 20.989], [6.732, 6.773, 20.99], [1.485, 9.359, 22.09], [5.017, 6.472, 17.076], [7.013, 3.965, 18.223], [6.185, 3.974, 12.576], [4.989, 0.11, 20.504], [10.236, 2.962, 22.511], [8.485, 9.358, 22.089], [6.733, 2.963, 22.513], [1.487, 2.634, 20.7], [1.487, 4.108, 22.089], [8.523, -0.047, 18.223], [3.237, 2.962, 22.514], [6.784, 9.281, 18.586], [5.054, 5.056, 18.433], [6.734, 1.525, 20.988], [10.23, 6.577, 18.787], [3.367, 6.785, 15.245], [8.488, 4.108, 22.089], [4.991, 10.367, 18.441], [6.721, 1.285, 18.784], [6.569, 2.398, 17.018], [10.236, 1.521, 20.988], [4.986, 5.359, 20.503], [3.189, 6.473, 18.849], [3.077, 4.616, 15.059], [0.065, 7.675, 15.014], [1.552, 0.3, 15.01], [8.272, 1.26, 16.599], [9.58, 8.88, 12.966], [6.485, 1.708, 11.479], [4.04, 1.301, 10.575], [4.408, 10.193, 15.56], [6.916, 2.892, 14.951], [-0.033, 2.37, 17.314], [5.474, 5.219, 14.705], [5.099, 9.506, 11.92], [8.386, 8.965, 16.717]]}, "run_times": ["melt and quench of 2 cells with the learned potential PET-MAD, 64 runs (157 atoms): 3,216 to 5,076 s each on 4 vCPUs (AMD EPYC).", "r²SCAN relaxation, 128 runs (157 atoms): 80 to 782 s each on 16 vCPUs (AMD EPYC, Intel Xeon).", "HSE06 single point, 4 runs (157 atoms): 375 to 654 s each on 16 vCPUs (AMD EPYC)."]}